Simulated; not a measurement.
{"formula": "GdCoB4", "space_group": "Pbam", "property": "Mössbauer parameters", "of": {"nucleus": "155Gd"}, "method": {"name": "r²SCAN", "program": "dft", "known_error": "In our tests its isomer shifts missed 17 measured ones by 0.02 mm/s on average, of a range of 0.7."}, "notes": ["The parameters are for atoms at rest. Velocities are for the γ ray of 86.5 keV. The coupling is eQVzz, for the ground level's tabulated quadrupole moment Q of +1270 mb (Stone, IAEA, INDC(NDS)-0833, 2021).", "The isomer shift is against a source in SmPd₃, from the density at the nucleus by a straight line that is fitted to the measured shifts of 17 sites. Thirteen of those sites are in closely related silicides, and none is in an oxide. In our tests on three metals, Vzz was 0.4 to 1.6 times the measured one.", "Spin–orbit coupling is left out, which can move the gradients at and beside Gd. In our tests it moved some heavy elements' by next to nothing, and Bi's in Bi₂Se₃ by over half.", "The gradients are those of the magnetic state, whose order, uneven filling of the orbitals or slight distortion can give a site a gradient or an asymmetry that the structure's symmetry forbids.", "The remaining notes are on the crystal's structure and ground state.", "A real form can lie above another if it is made at high pressure or temperature. DFT can also misrank two forms, as r²SCAN puts rutile above anatase, and hcp Co above bcc.", "r²SCAN puts the magnetic metals Cr, Fe and Co too low in energy beside many of their compounds, so one that has been made can seem unstable, most of all where that element is among its competing phases.", "r²SCAN can give a metal moments that are too large, or that the real one lacks, and can choose the wrong order."], "structure": {"cell": {"a": 5.917, "b": 11.464, "c": 3.423}, "sites": [["Gd", "4g", 0.126, 0.1507, 0], ["Co", "4g", 0.1318, 0.4122, 0], ["B", "4h", 0.023, 0.6897, 0.5], ["B", "4h", 0.1123, 0.5461, 0.5], ["B", "4h", 0.1397, 0.9673, 0.5], ["B", "4h", 0.2199, 0.8165, 0.5]], "relaxed_in": "r²SCAN", "starting_structure": "a calculated one from the Materials Project"}, "values": {"sites": {"Gd": {"isomer_shift_mm_per_s": 0.49, "quadrupole_coupling_mm_per_s": -1.14, "Vzz_1e21_V_per_m2": -2.59, "asymmetry": 0.05, "Vzz_axis": "at 42° to its shortest bond (to B)"}}}, "ground_state": {"method": "r²SCAN", "program": "dft", "energy_above_hull_meV_per_atom": 19, "magnetic_order": "antiferromagnetic"}, "notes_on_the_results": {"notes": ["No hyperfine field is given, since in our tests at Eu and Gd its contact part was 3 to 8 times the whole measured field.", "The remaining notes are on the crystal's structure and ground state.", "The crystal lies 19 meV per atom above another structure of this formula, one built by analogy in space group I4/mmm."]}, "run_times": {"this_property": ["r²SCAN single point with electric field gradients, 2 runs (48 atoms, spin-polarised): 60 s (108 k-points) and 2.0 min (240 k-points) on 16 vCPUs (AMD EPYC)."]}}